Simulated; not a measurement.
{"formula": "Sc6AsTe3S2", "space_group": "C2/m", "property": "relaxed structure and formation energy", "method": {"name": "r²SCAN", "program": "dft", "known_error": "On compounds other than oxides and halides in our tests, it missed measured formation enthalpies by 0.06 eV per atom and volumes by 1.6% on average. Its competing phases and elements may have used any of our builds. Put on one zero, their energies agreed within 0.13 meV per atom in nine of ten, but about one magnetic run in fifty ended in another state."}, "notes": ["A learned potential took the relaxation's first steps, and DFT finished it. No distortion of lower symmetry was looked for, except any that an order of spins or orbitals brings, so the crystal may be unstable against one.", "The values with spin–orbit coupling rest on a further run, with no atom moved. All the others leave it out.", "The hull is built from a list of measured and predicted phases of these elements, in the same method. Most of those were relaxed by a learned potential and then loosely by DFT, which in a few left the potential's cell as it was.", "In our tests the cohesive energies of 22 transition metals missed by 0.4 eV per atom on average, and a compound carries its elements' errors in proportion.", "The states at the Fermi level are averaged over about 0.1 eV.", "A label such as Sc1 counts that element's sites, in the structure's order.", "The formation energy is relative to hcp Sc (ferromagnetic in r²SCAN, unlike the real metal; the moments lower that metal by about 40 meV per Sc atom), black As (not its usual form), trigonal Te and orthorhombic S₈.", "Our list of phases has no other structure of this formula, so none was compared."], "values": {"formation_energy_eV_per_atom": -1.638, "energy_above_hull_meV_per_atom": 51, "cohesive_energy_eV_per_atom": 4.95, "band_gap_eV": 0.0, "states_at_fermi_level_per_eV_per_atom": 0.44, "unenhanced_sommerfeld_coefficient_mJ_per_K2_per_mol_of_atoms": 1.04, "density_g_per_cm3": 5.01, "volume_Å3_per_atom": 21.84, "magnetic_order": "none", "formation_energy_with_spin_orbit_eV_per_atom": -1.633, "band_gap_with_spin_orbit_eV": 0.0, "states_at_fermi_level_with_spin_orbit_per_eV_per_atom": 0.44, "dimensions_of_bonding": 3, "is_polar": false, "nearest_neighbours_Å": {"Sc–S": 2.61, "Sc–As": 2.66, "Sc–Te": 2.96}, "neighbours": {"Sc1": "2 S at 2.61 Å, 1 As at 2.66 Å, 3 Te (1 at 2.96 and 2 at 3.00 Å) and 3 Sc (1 at 3.44 and 2 at 3.54 Å) [ScS₂AsTe₃ octahedron, angles 80 to 97°]", "Sc2": "2 S at 2.61 Å, 1 As at 2.67 Å, 3 Te (1 at 2.97 and 2 at 3.00 Å) and 3 Sc (1 at 3.46, 1 at 3.54 and 1 at 3.55 Å) [ScS₂AsTe₃ octahedron, angles 81 to 97°]", "As": "6 Sc (2 at 2.66 and 4 at 2.67 Å)", "Te1": "6 Sc (2 at 2.96 and 4 at 3.00 Å)", "Te2": "6 Sc (2 at 2.97 and 4 at 3.00 Å)", "S": "6 Sc at 2.61 Å"}, "lowest_mixture_of_other_formulas": [{"formula": "Sc2TeS", "space_group": "P6_3/mmc", "share_of_atoms": 0.667, "formation_energy_eV_per_atom": -1.759, "structure_is_by_analogy": true}, {"formula": "Sc2AsTe", "space_group": "P6_3/mmc", "share_of_atoms": 0.333, "formation_energy_eV_per_atom": -1.547, "structure_is_by_analogy": true}], "energy_above_that_mixture_meV_per_atom": 51}, "structure": {"cell": {"a": 6.771, "b": 11.725, "c": 6.978, "beta": 108.85}, "sites": [["Sc", "4i", 0.2727, 0, 0.7974], ["Sc", "8j", 0.238, 0.1698, 0.2041], ["As", "2a", 0, 0, 0], ["Te", "2d", 0, 0.5, 0.5], ["Te", "4h", 0, 0.1649, 0.5], ["S", "4g", 0, 0.3331, 0]], "relaxed_in": "r²SCAN", "before_relaxation": {"source": "a calculated one from the Alexandria database", "space_group": "C2/m", "cell": {"a": 6.777, "b": 11.733, "c": 7, "beta": 108.84}, "sites": [["Sc", "4i", 0.2742, 0, 0.7983], ["Sc", "8j", 0.2386, 0.1705, 0.204], ["As", "2a", 0, 0, 0], ["Te", "2d", 0, 0.5, 0.5], ["Te", "4h", 0, 0.1642, 0.5], ["S", "4g", 0, 0.3329, 0]]}}, "notes_on_the_results": {"notes": ["Through its 1 As, 3 Te and 2 S, each Sc shares edges with 12 Sc, and corners with 6 Sc (Sc–S/As/Te–Sc 178 to 180°).", "No lower state came from starting with parallel or opposed spins. The first, coarse run had moments, which died in the relaxation."]}, "run_times": {"relaxation_and_ground_state": ["The learned potential PET-MAD, first guess at the structure, which DFT may not use (12 atoms): 13 s on 4 vCPUs (AMD EPYC).", "r²SCAN single point, 3 runs (12 atoms): from 12 s (32 k-points, spin-polarised) to 19 s (135 k-points, light settings) on 4 vCPUs (AMD EPYC), summing to 49 s.", "r²SCAN single point, 9 runs: from 11 s to 23 s (both of those: 12 atoms, 135 k-points, spin-polarised, light settings) on 16 vCPUs (AMD EPYC), summing to 2.4 min.", "r²SCAN relaxation, 2 runs (12 atoms, 160 k-points, spin-polarised, 5 steps): 22 to 23 s each on 16 vCPUs (AMD EPYC).", "r²SCAN single point with band energies (12 atoms, 192 k-points, bands at 244 k-points): 22 s on 16 vCPUs (AMD EPYC).", "r²SCAN single point with density of states (12 atoms, 84 k-points, 672-point k-mesh for the density of states): 18 s on 16 vCPUs (AMD EPYC).", "r²SCAN+SOC single point with density of states (12 atoms, 84 k-points, 672-point k-mesh for the density of states): 59 s on 16 vCPUs (AMD EPYC).", "Together these used 80 vCPU-minutes."]}}